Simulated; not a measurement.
{"material": "amorphous HfMgO₃ on 4H-SiC", "family": "amorphous insulators on GaN and silicon carbide", "design": {"channel": "4H-SiC", "host": "Hf", "guest": "Mg", "share": 0.5, "nitrogen": 0}, "what": "one periodic stack of amorphous HfMgO₃ and 4H-SiC(0001), with two interfaces", "formula": "Hf21Mg21C120H24O75Si120", "method": "Quenched from the melt with the learned potential PET-MAD, and partly relaxed in r²SCAN with the channel's inner planes held. The barriers use this stack's line-up, HSE06 edges for the channel, and dielectric-dependent PBE0 edges for the vibrating glass. The channel is two mirrored halves, whose backs are capped with hydrogen and face each other across a gap.", "check_against_measurements": {"summary": "Barriers for holes were compared with 18 photoemission values from three groups, mostly of simple oxides on GaN. A change of insulator within one group's values was 0.63 eV off, against 1.03 eV for predicting no change, but among the metal oxides alone it was hardly better than predicting no change. Barriers for electrons failed the same check (1.6 eV off, no better than no change), and oxynitrides, the interface's own dipole and the other properties are unchecked.", "properties": {"barrier for holes": {"bar": "missed, with an error in a change of 0.63 eV, where 0.5 was allowed and predicting no change gives 1.03", "least_change_taken_as_resolved": "0.65 eV"}}, "failed": {"barrier for electrons": "an error in a change of 1.63 eV, against a bar of 0.50 and 1.60 for predicting no change"}}, "known_limit": "Against 12 measured cases on GaN and SiC, ten of this method's conduction edges were within about 0.8 eV, as often high as low. MgO's was about 3 eV too low, and that of an oxide of Al and Ti 1.5 eV too high. So a change in the barrier for electrons between insulators was no better than predicting none.", "caveats": ["By our own rule, a cell is partly crystallised if its cations' strongest Bragg peak is over half a perfect crystal's. Glassy ones have 0.15 to 0.4 of it, and some lie between.", "The hybrid's gaps of these glasses can miss those of real films by about 2 eV either way. Silica's is 9.9 eV against a measured 8.9 (Afanas'ev and Stesmans, 2000), and MgO's barriers on GaN are 2.3 eV for holes and 0.1 for electrons, against a measured 1.2 and 2.8 (Supardan and colleagues, 2019)."], "against_photoemission": "This very pair wasn't compared. In the check's Al₂Hf₂O₇ on 4H-SiC, the insulator's conduction edge over the channel's valence edge is 0.24 eV below one group's measured value, and the barrier for holes is 1.01 eV above one group's measured value. In the check's HfO₂ on 4H-SiC, the insulator's conduction edge over the channel's valence edge is 0.23 eV above one group's measured value, and the barrier for holes is 0.57 eV above one group's measured value. This design may miss by another amount.", "quench_ps": 13.8, "partly_crystallised": false, "strongest_bragg_peak_of_the_cations": 0.488, "barriers_ev": {"electrons": 0.963, "holes": 2.068}, "r2scan_gap_at_one_k_point_ev": 2.71, "largest_force_left_ev_angstrom": 0.336, "structure_from_learned_potential": {"lattice_angstrom": [[9.228, 5.328, 0.0], [-9.228, 5.328, 0.0], [0.0, 0.0, 45.43]], "sites_fractional": [["Si", 0.9996, 0.4994, 0.6055], ["Si", 0.1668, 0.8355, 0.6041], ["Si", 0.9993, 0.0008, 0.6038], ["Si", 0.168, 0.335, 0.6026], ["Si", 0.3345, 0.6696, 0.6041], ["Si", 0.3348, 0.1698, 0.6026], ["Si", 0.4989, 0.5043, 0.6034], ["Si", 0.6672, 0.8362, 0.6037], ["Si", 0.5031, 0.0061, 0.6026], ["Si", 0.6696, 0.3392, 0.6036], ["Si", 0.8339, 0.6698, 0.605], ["Si", 0.8353, 0.1703, 0.6037], ["C", 0.1656, 0.6669, 0.5909], ["C", 0.3346, 0.0029, 0.5895], ["C", 0.1675, 0.1674, 0.5894], ["C", 0.334, 0.5033, 0.5893], ["C", 0.5009, 0.8373, 0.5896], ["C", 0.5016, 0.3374, 0.59], ["C", 0.6668, 0.6688, 0.5899], ["C", 0.8335, 0.003, 0.5899], ["C", 0.6694, 0.1722, 0.5897], ["C", 0.8356, 0.5034, 0.5906], ["C", 0.0, 0.8341, 0.5899], ["C", 0.0007, 0.3353, 0.5899], ["Si", 0.166, 0.6663, 0.5486], ["Si", 0.3332, 0.0002, 0.5478], ["Si", 0.1666, 0.1663, 0.5478], ["Si", 0.3336, 0.5009, 0.5478], ["Si", 0.5001, 0.8339, 0.548], ["Si", 0.5004, 0.3342, 0.5479], ["Si", 0.6667, 0.6671, 0.5482], ["Si", 0.8333, 0.0005, 0.5481], ["Si", 0.6673, 0.1677, 0.5478], ["Si", 0.834, 0.5008, 0.5484], ["Si", 0.9998, 0.8331, 0.5483], ["Si", 0.9999, 0.3338, 0.5481], ["C", 0.1667, 0.5, 0.5341], ["C", 0.3333, 0.8333, 0.5341], ["C", 0.1667, 1.0, 0.5341], ["C", 0.3333, 0.3333, 0.5341], ["C", 0.5, 0.6667, 0.5341], ["C", 0.5, 0.1667, 0.5341], ["C", 0.6667, 0.5, 0.5341], ["C", 0.8333, 0.8333, 0.5341], ["C", 0.6667, 1.0, 0.5341], ["C", 0.8333, 0.3333, 0.5341], ["C", 0.0, 0.6667, 0.5341], ["C", 0.0, 0.1667, 0.5341], ["Si", 0.1667, 0.5, 0.4924], ["Si", 0.3333, 0.8333, 0.4924], ["Si", 0.1667, 1.0, 0.4924], ["Si", 0.3333, 0.3333, 0.4924], ["Si", 0.5, 0.6667, 0.4924], ["Si", 0.5, 0.1667, 0.4924], ["Si", 0.6667, 0.5, 0.4924], ["Si", 0.8333, 0.8333, 0.4924], ["Si", 0.6667, 1.0, 0.4924], ["Si", 0.8333, 0.3333, 0.4924], ["Si", 0.0, 0.6667, 0.4924], ["Si", 0.0, 0.1667, 0.4924], ["C", 0.1667, 0.6667, 0.4785], ["C", 0.3333, 0.0, 0.4785], ["C", 0.1667, 0.1667, 0.4785], ["C", 0.3333, 0.5, 0.4785], ["C", 0.5, 0.8333, 0.4785], ["C", 0.5, 0.3333, 0.4785], ["C", 0.6667, 0.6667, 0.4785], ["C", 0.8333, 0.0, 0.4785], ["C", 0.6667, 0.1667, 0.4785], ["C", 0.8333, 0.5, 0.4785], ["C", 0.0, 0.8333, 0.4785], ["C", 0.0, 0.3333, 0.4785], ["Si", 0.1667, 0.6667, 0.4369], ["Si", 0.3333, 0.0, 0.4369], ["Si", 0.1667, 0.1667, 0.4369], ["Si", 0.3333, 0.5, 0.4369], ["Si", 0.5, 0.8333, 0.4369], ["Si", 0.5, 0.3333, 0.4369], ["Si", 0.6667, 0.6667, 0.4369], ["Si", 0.8333, 0.0, 0.4369], ["Si", 0.6667, 0.1667, 0.4369], ["Si", 0.8333, 0.5, 0.4369], ["Si", 0.0, 0.8333, 0.4369], ["Si", 0.0, 0.3333, 0.4369], ["C", 1.0, 0.5, 0.4232], ["C", 0.1667, 0.8333, 0.4232], ["C", 0.0, 0.0, 0.4232], ["C", 0.1667, 0.3333, 0.4232], ["C", 0.3333, 0.6667, 0.4232], ["C", 0.3333, 0.1667, 0.4232], ["C", 0.5, 0.5, 0.4232], ["C", 0.6667, 0.8333, 0.4232], ["C", 0.5, 1.0, 0.4232], ["C", 0.6667, 0.3333, 0.4232], ["C", 0.8333, 0.6667, 0.4232], ["C", 0.8333, 0.1667, 0.4232], ["Si", 1.0, 0.5, 0.3815], ["Si", 0.1667, 0.8333, 0.3815], ["Si", 0.0, 0.0, 0.3815], ["Si", 0.1667, 0.3333, 0.3815], ["Si", 0.3333, 0.6667, 0.3815], ["Si", 0.3333, 0.1667, 0.3815], ["Si", 0.5, 0.5, 0.3815], ["Si", 0.6667, 0.8333, 0.3815], ["Si", 0.5, 1.0, 0.3815], ["Si", 0.6667, 0.3333, 0.3815], ["Si", 0.8333, 0.6667, 0.3815], ["Si", 0.8333, 0.1667, 0.3815], ["C", 0.1667, 0.6667, 0.3676], ["C", 0.3333, 0.0, 0.3676], ["C", 0.1667, 0.1667, 0.3676], ["C", 0.3333, 0.5, 0.3676], ["C", 0.5, 0.8333, 0.3676], ["C", 0.5, 0.3333, 0.3676], ["C", 0.6667, 0.6667, 0.3676], ["C", 0.8333, 0.0, 0.3676], ["C", 0.6667, 0.1667, 0.3676], ["C", 0.8333, 0.5, 0.3676], ["C", 0.0, 0.8333, 0.3676], ["C", 0.0, 0.3333, 0.3676], ["H", 0.1667, 0.6667, 0.3441], ["H", 0.3333, 0.0, 0.3441], ["H", 0.1667, 0.1667, 0.3441], ["H", 0.3333, 0.5, 0.3441], ["H", 0.5, 0.8333, 0.3441], ["H", 0.5, 0.3333, 0.3441], ["H", 0.6667, 0.6667, 0.3441], ["H", 0.8333, 0.0, 0.3441], ["H", 0.6667, 0.1667, 0.3441], ["H", 0.8333, 0.5, 0.3441], ["H", 0.0, 0.8333, 0.3441], ["H", 0.0, 0.3333, 0.3441], ["Si", 0.9973, 0.5003, 0.9987], ["Si", 0.1627, 0.834, 0.0016], ["Si", 0.9996, 0.002, 0.0009], ["Si", 0.1632, 0.3353, 0.0004], ["Si", 0.3332, 0.6688, 0.9998], ["Si", 0.3299, 0.1704, 0.0], ["Si", 0.4968, 0.5033, 0.9993], ["Si", 0.6678, 0.8359, 0.0001], ["Si", 0.4964, 0.0011, 0.0006], ["Si", 0.6635, 0.3341, 0.9998], ["Si", 0.8319, 0.6648, 0.9989], ["Si", 0.833, 0.1696, 0.0009], ["C", 0.1653, 0.667, 0.0133], ["C", 0.3308, 0.003, 0.0139], ["C", 0.165, 0.1692, 0.014], ["C", 0.3311, 0.5019, 0.0136], ["C", 0.4999, 0.8354, 0.0134], ["C", 0.4973, 0.3361, 0.0132], ["C", 0.6658, 0.6672, 0.0129], ["C", 0.8329, 0.0016, 0.014], ["C", 0.6637, 0.167, 0.0136], ["C", 0.8315, 0.4995, 0.0133], ["C", 0.9961, 0.833, 0.014], ["C", 0.9992, 0.3367, 0.0141], ["Si", 0.1662, 0.6661, 0.0552], ["Si", 0.3331, 0.0009, 0.0556], ["Si", 0.1665, 0.1672, 0.0556], ["Si", 0.333, 0.5004, 0.0554], ["Si", 0.5, 0.8337, 0.0554], ["Si", 0.4996, 0.334, 0.0552], ["Si", 0.6666, 0.6665, 0.055], ["Si", 0.8332, 0.0001, 0.0556], ["Si", 0.6661, 0.1668, 0.0554], ["Si", 0.8331, 0.4999, 0.0551], ["Si", 0.9989, 0.8329, 0.0556], ["Si", 0.0001, 0.3344, 0.0555], ["C", 0.1667, 0.5, 0.0692], ["C", 0.3333, 0.8333, 0.0692], ["C", 0.1667, 1.0, 0.0692], ["C", 0.3333, 0.3333, 0.0692], ["C", 0.5, 0.6667, 0.0692], ["C", 0.5, 0.1667, 0.0692], ["C", 0.6667, 0.5, 0.0692], ["C", 0.8333, 0.8333, 0.0692], ["C", 0.6667, 1.0, 0.0692], ["C", 0.8333, 0.3333, 0.0692], ["C", 0.0, 0.6667, 0.0692], ["C", 0.0, 0.1667, 0.0692], ["Si", 0.1667, 0.5, 0.1108], ["Si", 0.3333, 0.8333, 0.1108], ["Si", 0.1667, 1.0, 0.1108], ["Si", 0.3333, 0.3333, 0.1108], ["Si", 0.5, 0.6667, 0.1108], ["Si", 0.5, 0.1667, 0.1108], ["Si", 0.6667, 0.5, 0.1108], ["Si", 0.8333, 0.8333, 0.1108], ["Si", 0.6667, 1.0, 0.1108], ["Si", 0.8333, 0.3333, 0.1108], ["Si", 0.0, 0.6667, 0.1108], ["Si", 0.0, 0.1667, 0.1108], ["C", 0.1667, 0.6667, 0.1247], ["C", 0.3333, 0.0, 0.1247], ["C", 0.1667, 0.1667, 0.1247], ["C", 0.3333, 0.5, 0.1247], ["C", 0.5, 0.8333, 0.1247], ["C", 0.5, 0.3333, 0.1247], ["C", 0.6667, 0.6667, 0.1247], ["C", 0.8333, 0.0, 0.1247], ["C", 0.6667, 0.1667, 0.1247], ["C", 0.8333, 0.5, 0.1247], ["C", 0.0, 0.8333, 0.1247], ["C", 0.0, 0.3333, 0.1247], ["Si", 0.1667, 0.6667, 0.1663], ["Si", 0.3333, 0.0, 0.1663], ["Si", 0.1667, 0.1667, 0.1663], ["Si", 0.3333, 0.5, 0.1663], ["Si", 0.5, 0.8333, 0.1663], ["Si", 0.5, 0.3333, 0.1663], ["Si", 0.6667, 0.6667, 0.1663], ["Si", 0.8333, 0.0, 0.1663], ["Si", 0.6667, 0.1667, 0.1663], ["Si", 0.8333, 0.5, 0.1663], ["Si", 0.0, 0.8333, 0.1663], ["Si", 0.0, 0.3333, 0.1663], ["C", 1.0, 0.5, 0.18], ["C", 0.1667, 0.8333, 0.18], ["C", 0.0, 0.0, 0.18], ["C", 0.1667, 0.3333, 0.18], ["C", 0.3333, 0.6667, 0.18], ["C", 0.3333, 0.1667, 0.18], ["C", 0.5, 0.5, 0.18], ["C", 0.6667, 0.8333, 0.18], ["C", 0.5, 1.0, 0.18], ["C", 0.6667, 0.3333, 0.18], ["C", 0.8333, 0.6667, 0.18], ["C", 0.8333, 0.1667, 0.18], ["Si", 1.0, 0.5, 0.2217], ["Si", 0.1667, 0.8333, 0.2217], ["Si", 0.0, 0.0, 0.2217], ["Si", 0.1667, 0.3333, 0.2217], ["Si", 0.3333, 0.6667, 0.2217], ["Si", 0.3333, 0.1667, 0.2217], ["Si", 0.5, 0.5, 0.2217], ["Si", 0.6667, 0.8333, 0.2217], ["Si", 0.5, 1.0, 0.2217], ["Si", 0.6667, 0.3333, 0.2217], ["Si", 0.8333, 0.6667, 0.2217], ["Si", 0.8333, 0.1667, 0.2217], ["C", 0.1667, 0.6667, 0.2356], ["C", 0.3333, 0.0, 0.2356], ["C", 0.1667, 0.1667, 0.2356], ["C", 0.3333, 0.5, 0.2356], ["C", 0.5, 0.8333, 0.2356], ["C", 0.5, 0.3333, 0.2356], ["C", 0.6667, 0.6667, 0.2356], ["C", 0.8333, 0.0, 0.2356], ["C", 0.6667, 0.1667, 0.2356], ["C", 0.8333, 0.5, 0.2356], ["C", 0.0, 0.8333, 0.2356], ["C", 0.0, 0.3333, 0.2356], ["H", 0.1667, 0.6667, 0.2591], ["H", 0.3333, 0.0, 0.2591], ["H", 0.1667, 0.1667, 0.2591], ["H", 0.3333, 0.5, 0.2591], ["H", 0.5, 0.8333, 0.2591], ["H", 0.5, 0.3333, 0.2591], ["H", 0.6667, 0.6667, 0.2591], ["H", 0.8333, 0.0, 0.2591], ["H", 0.6667, 0.1667, 0.2591], ["H", 0.8333, 0.5, 0.2591], ["H", 0.0, 0.8333, 0.2591], ["H", 0.0, 0.3333, 0.2591], ["Hf", 0.9287, 0.6045, 0.9286], ["Mg", 0.1136, 0.1488, 0.8351], ["O", 0.6732, 0.8361, 0.9638], ["Mg", 0.1565, 0.9983, 0.6615], ["O", 0.2646, 0.5551, 0.758], ["O", 0.4394, 0.5319, 0.9041], ["O", 0.8703, 0.944, 0.7471], ["O", 0.7667, 0.5381, 0.8944], ["Mg", 0.6817, 0.0007, 0.664], ["Mg", 0.9573, 0.8062, 0.8681], ["O", 0.3451, 0.6799, 0.6399], ["O", 0.177, 0.0488, 0.8051], ["O", 0.0906, 0.2577, 0.7464], ["O", 0.3483, 0.0005, 0.6886], ["O", 0.5068, 0.787, 0.8074], ["O", 0.6677, 0.8375, 0.6398], ["Hf", 0.9785, 0.2927, 0.9329], ["O", 0.829, 0.1742, 0.6404], ["O", 0.3732, 0.9561, 0.7942], ["O", 0.4386, 0.8226, 0.9067], ["Hf", 0.5263, 0.0665, 0.8271], ["O", 0.5096, 0.1423, 0.7452], ["O", 0.5492, 0.2209, 0.8582], ["Mg", 0.64, 0.6301, 0.8843], ["Mg", 0.5083, 0.6976, 0.9343], ["O", 0.2039, 0.1663, 0.6908], ["O", 0.0544, 0.7051, 0.8481], ["O", 0.6438, 0.1667, 0.9073], ["O", 0.2986, 0.2827, 0.8565], ["O", 0.8692, 0.089, 0.9139], ["Mg", 0.5528, 0.4557, 0.7395], ["O", 0.552, 0.8771, 0.7482], ["Mg", 0.1452, 0.976, 0.9401], ["O", 0.342, 0.1759, 0.6399], ["Mg", 0.497, 0.681, 0.6663], ["Hf", 0.4791, 0.968, 0.7201], ["O", 0.3128, 0.0015, 0.9165], ["O", 0.9095, 0.0392, 0.8128], ["O", 0.1115, 0.3478, 0.8156], ["O", 0.9859, 0.4776, 0.6418], ["O", 0.6626, 0.6832, 0.6901], ["Hf", 0.0089, 0.0767, 0.7132], ["O", 0.7527, 0.7642, 0.8507], ["O", 0.1136, 0.0085, 0.8663], ["O", 0.5103, 0.3558, 0.6887], ["O", 0.162, 0.6824, 0.7965], ["Mg", 0.8421, 0.8378, 0.6656], ["O", 0.8428, 0.1779, 0.9656], ["Hf", 0.8937, 0.3285, 0.6729], ["O", 0.9015, 0.3908, 0.7838], ["Mg", 0.933, 0.5201, 0.7503], ["O", 0.8384, 0.6593, 0.9629], ["O", 0.1775, 0.3344, 0.6381], ["O", 0.8242, 0.6683, 0.6408], ["O", 0.16, 0.8351, 0.9655], ["Mg", 0.9025, 0.2261, 0.8063], ["O", 0.3451, 0.6823, 0.9632], ["O", 0.8728, 0.3654, 0.8458], ["Hf", 0.7042, 0.8874, 0.8257], ["Mg", 0.2448, 0.7558, 0.8737], ["Hf", 0.0658, 0.5264, 0.8278], ["O", 0.9934, 0.4982, 0.9623], ["O", 0.1315, 0.6976, 0.9124], ["Mg", 0.2337, 0.3783, 0.7794], ["O", 0.3239, 0.1752, 0.963], ["O", 0.0137, 0.8942, 0.6949], ["O", 0.8135, 0.9824, 0.6932], ["O", 0.0056, 0.0026, 0.9645], ["O", 0.1587, 0.0298, 0.7471], ["O", 0.9975, 0.9939, 0.6392], ["O", 0.5096, 0.0191, 0.6393], ["O", 0.3259, 0.5013, 0.6942], ["O", 0.4917, 0.5039, 0.6404], ["Hf", 0.3126, 0.3435, 0.6684], ["O", 0.7275, 0.4418, 0.7483], ["Hf", 0.8403, 0.9089, 0.9329], ["Mg", 0.2731, 0.4395, 0.8727], ["O", 0.1606, 0.3352, 0.9639], ["Hf", 0.1554, 0.4367, 0.7216], ["Hf", 0.745, 0.3462, 0.8787], ["O", 0.9049, 0.4066, 0.9107], ["Mg", 0.1872, 0.867, 0.8195], ["O", 0.6479, 0.3235, 0.9639], ["Hf", 0.337, 0.1284, 0.773], ["Hf", 0.3616, 0.7621, 0.7759], ["Mg", 0.1715, 0.9071, 0.7176], ["Hf", 0.3346, 0.3675, 0.9331], ["O", 0.3792, 0.3269, 0.7656], ["O", 0.9601, 0.8243, 0.9152], ["O", 0.4279, 0.2714, 0.9106], ["Mg", 0.6617, 0.5284, 0.6646], ["O", 0.0218, 0.2705, 0.6915], ["O", 0.6758, 0.1773, 0.6892], ["O", 0.504, 0.8524, 0.6878], ["O", 0.3388, 0.9523, 0.8528], ["O", 0.2189, 0.575, 0.8571], ["Mg", 0.3429, 0.8427, 0.6591], ["Hf", 0.5096, 0.1712, 0.9365], ["Hf", 0.3271, 0.1274, 0.8739], ["O", 0.9973, 0.4834, 0.7127], ["O", 0.1591, 0.3339, 0.9092], ["Hf", 0.5123, 0.19, 0.6683], ["O", 0.6137, 0.6465, 0.7524], ["O", 0.6666, 0.344, 0.6407], ["Mg", 0.0111, 0.0095, 0.7778], ["O", 0.4807, 0.5086, 0.9631], ["O", 0.4778, 0.9983, 0.9638], ["O", 0.675, 0.8, 0.9069], ["O", 0.2869, 0.8323, 0.7376], ["O", 0.6937, 0.11, 0.7984], ["Hf", 0.3073, 0.8177, 0.9367], ["Mg", 0.6444, 0.9782, 0.8959], ["Hf", 0.6814, 0.27, 0.7729], ["O", 0.6489, 0.9963, 0.853], ["O", 0.5323, 0.2367, 0.8015], ["O", 0.1807, 0.8484, 0.64], ["Hf", 0.6811, 0.8069, 0.7272]]}, "structure_after_r2scan": {"lattice_angstrom": [[9.228, 5.328, 0.0], [-9.228, 5.328, 0.0], [0.0, 0.0, 45.43]], "sites_fractional": [["Si", 0.0002, 0.4976, 0.605], ["Si", 0.1676, 0.8338, 0.6039], ["Si", 0.0003, 0.9986, 0.6035], ["Si", 0.169, 0.3331, 0.6028], ["Si", 0.335, 0.6672, 0.6038], ["Si", 0.3352, 0.1674, 0.6022], ["Si", 0.4998, 0.5026, 0.603], ["Si", 0.6679, 0.8332, 0.6033], ["Si", 0.5034, 0.0029, 0.602], ["Si", 0.6705, 0.3363, 0.6031], ["Si", 0.8345, 0.6676, 0.6046], ["Si", 0.836, 0.1665, 0.6025], ["C", 0.1664, 0.6655, 0.5908], ["C", 0.3351, 0.0009, 0.5892], ["C", 0.1679, 0.1658, 0.5893], ["C", 0.3342, 0.5012, 0.5892], ["C", 0.5017, 0.8347, 0.5894], ["C", 0.5023, 0.3356, 0.5899], ["C", 0.6676, 0.6668, 0.5896], ["C", 0.8342, 0.9999, 0.5895], ["C", 0.6699, 0.1694, 0.5893], ["C", 0.8361, 0.5016, 0.5903], ["C", 0.0008, 0.8323, 0.5897], ["C", 0.0017, 0.3333, 0.5898], ["Si", 0.166, 0.666, 0.5486], ["Si", 0.3332, 0.9998, 0.5477], ["Si", 0.1667, 0.1661, 0.5479], ["Si", 0.3336, 0.5005, 0.5479], ["Si", 0.5002, 0.8334, 0.5479], ["Si", 0.5004, 0.3339, 0.5479], ["Si", 0.6668, 0.6667, 0.5481], ["Si", 0.8334, 0.9999, 0.5479], ["Si", 0.6673, 0.1673, 0.5477], ["Si", 0.8342, 0.5006, 0.5483], ["Si", 1.0, 0.8327, 0.5483], ["Si", 0.0003, 0.3335, 0.548], ["C", 0.1667, 0.5, 0.5341], ["C", 0.3333, 0.8333, 0.5341], ["C", 0.1667, 1.0, 0.5341], ["C", 0.3333, 0.3333, 0.5341], ["C", 0.5, 0.6667, 0.5341], ["C", 0.5, 0.1667, 0.5341], ["C", 0.6667, 0.5, 0.5341], ["C", 0.8333, 0.8333, 0.5341], ["C", 0.6667, 1.0, 0.5341], ["C", 0.8333, 0.3333, 0.5341], ["C", 0.0, 0.6667, 0.5341], ["C", 0.0, 0.1667, 0.5341], ["Si", 0.1667, 0.5, 0.4924], ["Si", 0.3333, 0.8333, 0.4924], ["Si", 0.1667, 1.0, 0.4924], ["Si", 0.3333, 0.3333, 0.4924], ["Si", 0.5, 0.6667, 0.4924], ["Si", 0.5, 0.1667, 0.4924], ["Si", 0.6667, 0.5, 0.4924], ["Si", 0.8333, 0.8333, 0.4924], ["Si", 0.6667, 1.0, 0.4924], ["Si", 0.8333, 0.3333, 0.4924], ["Si", 0.0, 0.6667, 0.4924], ["Si", 0.0, 0.1667, 0.4924], ["C", 0.1667, 0.6667, 0.4785], ["C", 0.3333, 0.0, 0.4785], ["C", 0.1667, 0.1667, 0.4785], ["C", 0.3333, 0.5, 0.4785], ["C", 0.5, 0.8333, 0.4785], ["C", 0.5, 0.3333, 0.4785], ["C", 0.6667, 0.6667, 0.4785], ["C", 0.8333, 0.0, 0.4785], ["C", 0.6667, 0.1667, 0.4785], ["C", 0.8333, 0.5, 0.4785], ["C", 0.0, 0.8333, 0.4785], ["C", 0.0, 0.3333, 0.4785], ["Si", 0.1667, 0.6667, 0.4369], ["Si", 0.3333, 0.0, 0.4369], ["Si", 0.1667, 0.1667, 0.4369], ["Si", 0.3333, 0.5, 0.4369], ["Si", 0.5, 0.8333, 0.4369], ["Si", 0.5, 0.3333, 0.4369], ["Si", 0.6667, 0.6667, 0.4369], ["Si", 0.8333, 0.0, 0.4369], ["Si", 0.6667, 0.1667, 0.4369], ["Si", 0.8333, 0.5, 0.4369], ["Si", 0.0, 0.8333, 0.4369], ["Si", 0.0, 0.3333, 0.4369], ["C", 1.0, 0.5, 0.4232], ["C", 0.1667, 0.8333, 0.4232], ["C", 0.0, 0.0, 0.4232], ["C", 0.1667, 0.3333, 0.4232], ["C", 0.3333, 0.6667, 0.4232], ["C", 0.3333, 0.1667, 0.4232], ["C", 0.5, 0.5, 0.4232], ["C", 0.6667, 0.8333, 0.4232], ["C", 0.5, 1.0, 0.4232], ["C", 0.6667, 0.3333, 0.4232], ["C", 0.8333, 0.6667, 0.4232], ["C", 0.8333, 0.1667, 0.4232], ["Si", 1.0, 0.5, 0.3815], ["Si", 0.1667, 0.8333, 0.3815], ["Si", 0.0, 0.0, 0.3815], ["Si", 0.1667, 0.3333, 0.3815], ["Si", 0.3333, 0.6667, 0.3815], ["Si", 0.3333, 0.1667, 0.3815], ["Si", 0.5, 0.5, 0.3815], ["Si", 0.6667, 0.8333, 0.3815], ["Si", 0.5, 1.0, 0.3815], ["Si", 0.6667, 0.3333, 0.3815], ["Si", 0.8333, 0.6667, 0.3815], ["Si", 0.8333, 0.1667, 0.3815], ["C", 0.1667, 0.6667, 0.3676], ["C", 0.3333, 0.0, 0.3676], ["C", 0.1667, 0.1667, 0.3676], ["C", 0.3333, 0.5, 0.3676], ["C", 0.5, 0.8333, 0.3676], ["C", 0.5, 0.3333, 0.3676], ["C", 0.6667, 0.6667, 0.3676], ["C", 0.8333, 0.0, 0.3676], ["C", 0.6667, 0.1667, 0.3676], ["C", 0.8333, 0.5, 0.3676], ["C", 0.0, 0.8333, 0.3676], ["C", 0.0, 0.3333, 0.3676], ["H", 0.1667, 0.6667, 0.3441], ["H", 0.3333, 0.0, 0.3441], ["H", 0.1667, 0.1667, 0.3441], ["H", 0.3333, 0.5, 0.3441], ["H", 0.5, 0.8333, 0.3441], ["H", 0.5, 0.3333, 0.3441], ["H", 0.6667, 0.6667, 0.3441], ["H", 0.8333, 0.0, 0.3441], ["H", 0.6667, 0.1667, 0.3441], ["H", 0.8333, 0.5, 0.3441], ["H", 0.0, 0.8333, 0.3441], ["H", 0.0, 0.3333, 0.3441], ["Si", 0.9975, 0.5006, 0.9998], ["Si", 0.1635, 0.831, 0.0013], ["Si", 0.0001, 0.9994, 0.0002], ["Si", 0.1627, 0.3322, 0.9994], ["Si", 0.3325, 0.6648, 0.0004], ["Si", 0.3304, 0.1666, 0.9998], ["Si", 0.4958, 0.4993, 0.9989], ["Si", 0.6658, 0.8319, 0.0], ["Si", 0.4964, 0.9969, 0.001], ["Si", 0.6644, 0.3322, 0.9997], ["Si", 0.8309, 0.6639, 0.9987], ["Si", 0.833, 0.1672, 0.0005], ["C", 0.1662, 0.6656, 0.0139], ["C", 0.3309, 0.0002, 0.0139], ["C", 0.1651, 0.1668, 0.0135], ["C", 0.3303, 0.4979, 0.0134], ["C", 0.4994, 0.8321, 0.0138], ["C", 0.4976, 0.3333, 0.013], ["C", 0.6644, 0.6641, 0.0129], ["C", 0.8328, 0.9991, 0.0135], ["C", 0.6641, 0.1649, 0.0135], ["C", 0.8303, 0.4988, 0.0134], ["C", 0.9967, 0.8311, 0.0137], ["C", 0.9993, 0.3347, 0.0137], ["Si", 0.1666, 0.6661, 0.0555], ["Si", 0.3329, 0.0004, 0.0555], ["Si", 0.1664, 0.1667, 0.0553], ["Si", 0.3326, 0.4994, 0.0552], ["Si", 0.5001, 0.8331, 0.0555], ["Si", 0.4995, 0.3335, 0.055], ["Si", 0.6663, 0.6657, 0.0549], ["Si", 0.8333, 0.9996, 0.0553], ["Si", 0.6662, 0.1663, 0.0553], ["Si", 0.8326, 0.4998, 0.0551], ["Si", 0.9989, 0.8326, 0.0554], ["Si", 0.0003, 0.3339, 0.0553], ["C", 0.1667, 0.5, 0.0692], ["C", 0.3333, 0.8333, 0.0692], ["C", 0.1667, 1.0, 0.0692], ["C", 0.3333, 0.3333, 0.0692], ["C", 0.5, 0.6667, 0.0692], ["C", 0.5, 0.1667, 0.0692], ["C", 0.6667, 0.5, 0.0692], ["C", 0.8333, 0.8333, 0.0692], ["C", 0.6667, 1.0, 0.0692], ["C", 0.8333, 0.3333, 0.0692], ["C", 0.0, 0.6667, 0.0692], ["C", 0.0, 0.1667, 0.0692], ["Si", 0.1667, 0.5, 0.1108], ["Si", 0.3333, 0.8333, 0.1108], ["Si", 0.1667, 1.0, 0.1108], ["Si", 0.3333, 0.3333, 0.1108], ["Si", 0.5, 0.6667, 0.1108], ["Si", 0.5, 0.1667, 0.1108], ["Si", 0.6667, 0.5, 0.1108], ["Si", 0.8333, 0.8333, 0.1108], ["Si", 0.6667, 1.0, 0.1108], ["Si", 0.8333, 0.3333, 0.1108], ["Si", 0.0, 0.6667, 0.1108], ["Si", 0.0, 0.1667, 0.1108], ["C", 0.1667, 0.6667, 0.1247], ["C", 0.3333, 0.0, 0.1247], ["C", 0.1667, 0.1667, 0.1247], ["C", 0.3333, 0.5, 0.1247], ["C", 0.5, 0.8333, 0.1247], ["C", 0.5, 0.3333, 0.1247], ["C", 0.6667, 0.6667, 0.1247], ["C", 0.8333, 0.0, 0.1247], ["C", 0.6667, 0.1667, 0.1247], ["C", 0.8333, 0.5, 0.1247], ["C", 0.0, 0.8333, 0.1247], ["C", 0.0, 0.3333, 0.1247], ["Si", 0.1667, 0.6667, 0.1663], ["Si", 0.3333, 0.0, 0.1663], ["Si", 0.1667, 0.1667, 0.1663], ["Si", 0.3333, 0.5, 0.1663], ["Si", 0.5, 0.8333, 0.1663], ["Si", 0.5, 0.3333, 0.1663], ["Si", 0.6667, 0.6667, 0.1663], ["Si", 0.8333, 0.0, 0.1663], ["Si", 0.6667, 0.1667, 0.1663], ["Si", 0.8333, 0.5, 0.1663], ["Si", 0.0, 0.8333, 0.1663], ["Si", 0.0, 0.3333, 0.1663], ["C", 1.0, 0.5, 0.18], ["C", 0.1667, 0.8333, 0.18], ["C", 0.0, 0.0, 0.18], ["C", 0.1667, 0.3333, 0.18], ["C", 0.3333, 0.6667, 0.18], ["C", 0.3333, 0.1667, 0.18], ["C", 0.5, 0.5, 0.18], ["C", 0.6667, 0.8333, 0.18], ["C", 0.5, 1.0, 0.18], ["C", 0.6667, 0.3333, 0.18], ["C", 0.8333, 0.6667, 0.18], ["C", 0.8333, 0.1667, 0.18], ["Si", 1.0, 0.5, 0.2217], ["Si", 0.1667, 0.8333, 0.2217], ["Si", 0.0, 0.0, 0.2217], ["Si", 0.1667, 0.3333, 0.2217], ["Si", 0.3333, 0.6667, 0.2217], ["Si", 0.3333, 0.1667, 0.2217], ["Si", 0.5, 0.5, 0.2217], ["Si", 0.6667, 0.8333, 0.2217], ["Si", 0.5, 1.0, 0.2217], ["Si", 0.6667, 0.3333, 0.2217], ["Si", 0.8333, 0.6667, 0.2217], ["Si", 0.8333, 0.1667, 0.2217], ["C", 0.1667, 0.6667, 0.2356], ["C", 0.3333, 0.0, 0.2356], ["C", 0.1667, 0.1667, 0.2356], ["C", 0.3333, 0.5, 0.2356], ["C", 0.5, 0.8333, 0.2356], ["C", 0.5, 0.3333, 0.2356], ["C", 0.6667, 0.6667, 0.2356], ["C", 0.8333, 0.0, 0.2356], ["C", 0.6667, 0.1667, 0.2356], ["C", 0.8333, 0.5, 0.2356], ["C", 0.0, 0.8333, 0.2356], ["C", 0.0, 0.3333, 0.2356], ["H", 0.1667, 0.6667, 0.2591], ["H", 0.3333, 0.0, 0.2591], ["H", 0.1667, 0.1667, 0.2591], ["H", 0.3333, 0.5, 0.2591], ["H", 0.5, 0.8333, 0.2591], ["H", 0.5, 0.3333, 0.2591], ["H", 0.6667, 0.6667, 0.2591], ["H", 0.8333, 0.0, 0.2591], ["H", 0.6667, 0.1667, 0.2591], ["H", 0.8333, 0.5, 0.2591], ["H", 0.0, 0.8333, 0.2591], ["H", 0.0, 0.3333, 0.2591], ["Hf", 0.937, 0.587, 0.9291], ["Mg", 0.1304, 0.1214, 0.8356], ["O", 0.6673, 0.8236, 0.9639], ["Mg", 0.1587, 0.9975, 0.6612], ["O", 0.2878, 0.5406, 0.7613], ["O", 0.432, 0.5061, 0.9029], ["O", 0.8881, 0.9383, 0.7468], ["O", 0.7709, 0.5079, 0.8951], ["Mg", 0.6819, 0.9926, 0.6638], ["Mg", 0.9624, 0.7822, 0.8683], ["O", 0.346, 0.677, 0.6395], ["O", 0.1883, 0.0247, 0.8048], ["O", 0.1032, 0.2464, 0.7474], ["O", 0.353, 0.9957, 0.6893], ["O", 0.5133, 0.7847, 0.8087], ["O", 0.6701, 0.8333, 0.6395], ["Hf", 0.9775, 0.2463, 0.9312], ["O", 0.8313, 0.1643, 0.6393], ["O", 0.3805, 0.935, 0.7948], ["O", 0.4449, 0.804, 0.9083], ["Hf", 0.5372, 0.0301, 0.8279], ["O", 0.5391, 0.1388, 0.7471], ["O", 0.5633, 0.1846, 0.8596], ["Mg", 0.6368, 0.5943, 0.8841], ["Mg", 0.5017, 0.6736, 0.9346], ["O", 0.2031, 0.1662, 0.6896], ["O", 0.0558, 0.6759, 0.8479], ["O", 0.6552, 0.1438, 0.91], ["O", 0.319, 0.2561, 0.856], ["O", 0.8658, 0.043, 0.9154], ["Mg", 0.5892, 0.4652, 0.7613], ["O", 0.5569, 0.8618, 0.747], ["Mg", 0.1524, 0.9718, 0.9397], ["O", 0.343, 0.1712, 0.6394], ["Mg", 0.498, 0.677, 0.6661], ["Hf", 0.4885, 0.9638, 0.7196], ["O", 0.3209, 0.9895, 0.9167], ["O", 0.9207, 0.0091, 0.8144], ["O", 0.1278, 0.3107, 0.82], ["O", 0.9862, 0.4733, 0.6413], ["O", 0.668, 0.681, 0.6907], ["Hf", 0.0145, 0.0763, 0.713], ["O", 0.7541, 0.7307, 0.8506], ["O", 0.128, 0.9797, 0.8658], ["O", 0.5112, 0.3494, 0.6854], ["O", 0.1524, 0.6587, 0.7942], ["Mg", 0.8461, 0.8349, 0.6652], ["O", 0.8432, 0.1754, 0.9651], ["Hf", 0.8907, 0.3141, 0.6701], ["O", 0.9279, 0.3697, 0.7915], ["Mg", 0.9781, 0.5328, 0.7636], ["O", 0.8358, 0.6675, 0.962], ["O", 0.178, 0.3319, 0.6384], ["O", 0.8248, 0.6659, 0.6404], ["O", 0.164, 0.83, 0.9651], ["Mg", 0.9158, 0.1995, 0.814], ["O", 0.3427, 0.6719, 0.9639], ["O", 0.8888, 0.3333, 0.8494], ["Hf", 0.714, 0.8606, 0.8258], ["Mg", 0.2534, 0.7279, 0.8743], ["Hf", 0.0674, 0.5042, 0.8286], ["O", 0.9939, 0.5105, 0.9641], ["O", 0.1385, 0.677, 0.9124], ["Mg", 0.2387, 0.3556, 0.7818], ["O", 0.3281, 0.1672, 0.9625], ["O", 0.0199, 0.893, 0.6949], ["O", 0.8158, 0.979, 0.694], ["O", 0.0073, 0.9966, 0.9636], ["O", 0.1834, 0.0279, 0.7473], ["O", 0.9983, 0.9911, 0.639], ["O", 0.5103, 0.0138, 0.6387], ["O", 0.3259, 0.5015, 0.6935], ["O", 0.4947, 0.504, 0.6399], ["Hf", 0.3192, 0.3453, 0.6682], ["O", 0.7622, 0.4478, 0.7627], ["Hf", 0.8347, 0.856, 0.9354], ["Mg", 0.2705, 0.4023, 0.8699], ["O", 0.1599, 0.3261, 0.9627], ["Hf", 0.1656, 0.4334, 0.724], ["Hf", 0.7559, 0.3184, 0.8809], ["O", 0.9192, 0.3813, 0.9124], ["Mg", 0.1935, 0.8449, 0.82], ["O", 0.6534, 0.3222, 0.9636], ["Hf", 0.3549, 0.1114, 0.7745], ["Hf", 0.373, 0.7501, 0.7749], ["Mg", 0.1744, 0.8944, 0.7178], ["Hf", 0.3378, 0.3464, 0.9324], ["O", 0.396, 0.3133, 0.7734], ["O", 0.969, 0.7988, 0.9146], ["O", 0.4443, 0.2591, 0.9103], ["Mg", 0.6643, 0.5247, 0.6643], ["O", 0.0175, 0.2737, 0.6943], ["O", 0.6793, 0.1709, 0.688], ["O", 0.5057, 0.8484, 0.6869], ["O", 0.3468, 0.9204, 0.8531], ["O", 0.2293, 0.5521, 0.8559], ["Mg", 0.3432, 0.8382, 0.6588], ["Hf", 0.5216, 0.1612, 0.9374], ["Hf", 0.3426, 0.1019, 0.8743], ["O", 0.0338, 0.5084, 0.7242], ["O", 0.1588, 0.2819, 0.9074], ["Hf", 0.5127, 0.1826, 0.6672], ["O", 0.6465, 0.6601, 0.7588], ["O", 0.6704, 0.3369, 0.64], ["Mg", 0.0292, 0.0023, 0.7772], ["O", 0.479, 0.4981, 0.9624], ["O", 0.479, 0.9882, 0.9643], ["O", 0.6743, 0.76, 0.9081], ["O", 0.2997, 0.8292, 0.7385], ["O", 0.713, 0.0857, 0.8008], ["Hf", 0.3106, 0.806, 0.937], ["Mg", 0.6543, 0.9489, 0.8979], ["Hf", 0.7074, 0.2511, 0.7765], ["O", 0.666, 0.9674, 0.8547], ["O", 0.5529, 0.21, 0.8038], ["O", 0.1823, 0.8469, 0.6397], ["Hf", 0.696, 0.7994, 0.7282]]}, "definitions": "The barrier for holes is the channel's valence edge less the insulator's, and that for electrons is the insulator's conduction edge less the channel's. By our own rule, the glass's valence edge passes over one filled level for every 20 anions, which in oxides usually puts it 0.2 to 0.7 eV under the highest, and with nitrogen can put it further. Its conduction edge passes over up to as many empty levels that are spread over fewer than ten atoms.", "run_times": ["r²SCAN and HSE06 on the channel's crystal (8 atoms): 8 s on 16 vCPUs (Intel Xeon).", "melt, quench and vibrations of the glass with PET-MAD, 6 runs (110 atoms): 1,648 to 2,528 s each on 4 vCPUs (AMD EPYC).", "r²SCAN relaxation of the glass in the DFT code, 6 runs (110 atoms): 123 to 495 s each on 16 vCPUs (AMD EPYC, Intel Xeon).", "levels of the glass in the DFT code, once with HSE06 and twice with dielectric-dependent PBE0, 6 runs (110 atoms): 381 to 506 s each on 16 vCPUs (AMD EPYC).", "melt and quench of the insulator on the channel with PET-MAD, 10 runs (285 atoms): 693 to 1,690 s each on 16 vCPUs (AMD EPYC, Intel Xeon).", "r²SCAN relaxation of the stack in the DFT code, 10 runs (381 atoms): 191 to 573 s each on 16 vCPUs (AMD EPYC, Intel Xeon)."]}